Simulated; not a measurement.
{"formula": "IrS2", "space_group": "Pnma", "property": "relaxed structure and ground state", "method": {"name": "PBE0", "program": "dft", "in_general": "The crystal is relaxed with density functional theory in a plane-wave PAW code, using PBE0, a hybrid functional with a quarter of exact exchange, with spin. DFT starts from a learned potential's guess (PET-MAD or PET-OMat) where that lies near the starting structure, and from the starting structure too where the guess goes far. A few collinear magnetic orders are tried wherever a moment survives, and the relaxation keeps the starting symmetry unless such an order lowers it. All this is at 0 K, for perfectly ordered crystals, without zero-point energy, spin–orbit coupling, a Hubbard U or long-range dispersion forces. Here r²SCAN relaxes each crystal first and searches its magnetic orders. PBE0 then relaxes it again on a coarser k-mesh, and its energy is corrected to the usual mesh by the change that r²SCAN shows between the two. In HSE06, where we tested it, that leaves an error of about 2 meV per atom in an insulator, and up to 20 in a metal. Where both functionals give a crystal no moments and a gap of over 0.15 eV, and r²SCAN shows that the coarser mesh displaces its structure, that is corrected in the same way.", "caveats": ["Here k is in the reciprocal axes of the conventional cell. PBE0 is meant for wide gaps. In our tests, those that it put under 5 eV were 0.5 eV too wide on average, though ZnO's and AgCl's were a little too narrow."]}, "structure": {"cell": {"a": 19.739, "b": 3.572, "c": 5.623}, "sites": [["Ir", "4c", 0.0773, 0.25, 0.0747], ["Ir", "4c", 0.3034, 0.25, 0.0565], ["S", "4c", 0.1239, 0.25, 0.456], ["S", "4c", 0.2654, 0.25, 0.6719], ["S", "4c", 0.3569, 0.25, 0.4394], ["S", "4c", 0.491, 0.25, 0.722]], "relaxed_in": "PBE0", "starting_structure": "a measured one from the Crystallography Open Database", "before_relaxation": {"space_group": "Pnma", "cell": {"a": 19.791, "b": 3.567, "c": 5.624}, "sites": [["Ir", "4c", 0.0769, 0.25, 0.076], ["Ir", "4c", 0.3038, 0.25, 0.0599], ["S", "4c", 0.1247, 0.25, 0.4531], ["S", "4c", 0.2631, 0.25, 0.672], ["S", "4c", 0.3585, 0.25, 0.4388], ["S", "4c", 0.4908, 0.25, 0.727]]}}, "values": {"volume_Å3_per_atom": 16.52, "density_g_per_cm3": 8.59, "formation_energy_eV_per_atom": -0.575, "band_gap_eV": 2.09, "least_direct_gap_eV": 2.18, "magnetic_order": "none"}, "measured": ["Measured at an unlisted temperature: a = 19.791 Å, b = 3.567 Å and c = 5.624 Å (Jobic et al., Journal of Solid State Chemistry 89, 315, 1990; COD 1538595). The relaxed volume is 0.1% smaller. In the measured cell, the relaxed fractional coordinates put every atom within 0.05 Å of its measured place."], "notes_on_the_results": {"notes": ["Relaxed IrS₂: space group Pnma, 24 atoms in the primitive cell, 16.52 Å³ per atom, 8.59 g/cm³", "Neighbours: Ir1 has 6 S at 2.33 to 2.39 Å [IrS₆ octahedron, angles 81 to 100°]. Ir2 has 6 S at 2.29 to 2.40 Å [IrS₆ octahedron, angles 81 to 100°]. S1 has 3 Ir (1 at 2.33 and 2 at 2.36 Å). S2 has 1 S at 2.23 Å and 3 Ir (1 at 2.29 and 2 at 2.34 Å). S3 has 1 S at 2.23 Å and 3 Ir (2 at 2.34 and 1 at 2.40 Å). S4 has 3 Ir (1 at 2.38 and 2 at 2.39 Å). The shortest Ir–Ir distance is 3.57 Å.", "Formation energy: −0.575 eV per atom, from fcc Ir (space group Fm-3m) and orthorhombic S₈ (space group Fddd).", "Magnetism: no moments. No lower state with moments came from a search in r²SCAN, or from a start with high spins in PBE0.", "r²SCAN had relaxed the crystal to 16.83 Å³ per atom.", "Band gap (PBE0): 2.09 eV, indirect, from a point near k = (0.06, 0.16, 0.18) to a point near k = (0, 0, 0.1). At their nearest, the two edges' k-points lie 0.29 Å⁻¹ apart. The least direct gap is 2.18 eV, at Γ. On this structure r²SCAN's gap is 0.85 eV, and its least direct gap is 0.98 eV. Here k is in the reciprocal axes of the conventional cell. PBE0 is meant for wide gaps. In our tests, those that it put under 5 eV were 0.5 eV too wide on average, though ZnO's and AgCl's were a little too narrow."]}, "run_times": {"this_calculation": ["r²SCAN single point, 2 runs (24 atoms, 24 k-points): 13 s and 72 s (spin-polarised) on 4 vCPUs (Intel Xeon).", "r²SCAN single point, 3 runs (24 atoms): from 11 s (128 k-points) to 16 s (96 k-points) on 16 vCPUs, summing to 41 s.", "r²SCAN relaxation (24 atoms, 48 k-points, 10 steps): 75 s on 16 vCPUs (AMD EPYC).", "PBE0 single point, 4 runs (24 atoms, 24 k-points): from 1.8 min to 5.5 min on 16 vCPUs, summing to 16 min.", "PBE0 single point (24 atoms, 50 k-points): 3.5 min on 32 vCPUs (Intel Xeon).", "PBEsol+U single point (24 atoms, 12 k-points, spin-polarised): 36 s on 4 vCPUs (Intel Xeon).", "PBE0 relaxation (24 atoms, 24 k-points, 7 steps): 8.7 min on 16 vCPUs (AMD EPYC).", "r²SCAN single point with band energies, 3 runs (24 atoms, 60 k-points): from 13 s (bands at 15 k-points) to 24 s (bands at 83 k-points) on 16 vCPUs (Intel Xeon), summing to 55 s.", "PBE0 single point with band energies (24 atoms, 50 k-points, bands at 5 k-points): 1.9 min on 32 vCPUs (AMD EPYC).", "Together these used 10 vCPU-hours."]}}